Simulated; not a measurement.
{"formula": "CuCoCrO4", "space_group": "P4_122", "property": "electric field gradients and quadrupole couplings", "method": {"name": "r²SCAN+U (U = 3 eV on Cu, 2.3 eV on Co and 1 eV on Cr)", "program": "dft", "known_error": "In our tests on 74 crystals, none a known magnet or with a U, 83 quadrupole couplings lay typically 10% from the measured ones, but small ones can be far off, and in four salts with nearly degenerate d orbitals Fe's Mössbauer splittings were mostly 1.6 to 3 times too large."}, "notes": ["The gradients are for atoms at rest. Vzz is the tensor's principal value of largest size. A coupling is the size of eQVzz/h, for the isotope's tabulated quadrupole moment Q (Stone, IAEA, INDC(NDS)-0833, 2021). A site's number counts its element's sites in the structure's order.", "The gradients are those of the magnetic state, whose order, uneven filling of the orbitals or slight distortion can give a site a gradient or an asymmetry that the structure's symmetry forbids. Where it makes a site's atoms differ, the largest is given. An NQR line leaves out the hyperfine field of that order, which would split it.", "The remaining notes are on the crystal's structure and ground state.", "In our tests on ten oxides and oxychlorides of divalent Cu, the gap in r²SCAN with a U missed measured ones by 0.4 eV on average, and was from 1.0 too narrow to 0.4 too wide.", "r²SCAN+U can choose the wrong magnetic order, or give one to a crystal that really has none.", "Where Cu is beyond divalent, the gap and the moments can be false: r²SCAN with a U gave both to LaCuO₃, whose films are paramagnetic metals (Wang et al., arXiv:2504.07369, 2025)."], "caution": "Some of these results are doubtful; see the notes after them.", "values": {"sites": {"Cu": {"Vzz_1e21_V_per_m2": -1.73, "asymmetry": 0.57, "Vzz_axis": "at 67° to its shortest bond (to O)", "isotope": "63Cu", "quadrupole_coupling_size_MHz": 9.22, "highest_NQR_line_MHz": 4.85}, "Co": {"Vzz_1e21_V_per_m2": 0.52, "asymmetry": 0.9, "isotope": "59Co", "quadrupole_coupling_size_MHz": 5.25, "highest_NQR_line_MHz": 1.03}, "Cr": {"Vzz_1e21_V_per_m2": -1.3, "asymmetry": 0.05, "isotope": "53Cr", "quadrupole_coupling_size_MHz": 4.7, "highest_NQR_line_MHz": 2.35}, "O1": {"Vzz_1e21_V_per_m2": -2.83, "asymmetry": 0.72, "isotope": "17O", "quadrupole_coupling_size_MHz": 1.75, "highest_NQR_line_MHz": 0.485}, "O2": {"Vzz_1e21_V_per_m2": 2.89, "asymmetry": 0.52, "isotope": "17O", "quadrupole_coupling_size_MHz": 1.79, "highest_NQR_line_MHz": 0.513}}}, "structure": {"cell": {"a": 5.874, "c": 8.315}, "sites": [["Cu", "4a", 0, 0.2477, 0], ["Co", "4c", 0.2504, 0.2504, 0.375], ["Cr", "4b", 0.5, 0.2468, 0], ["O", "8d", 0.0216, 0.2537, 0.7593], ["O", "8d", 0.2533, 0.4774, 0.9875]], "relaxed_in": "r²SCAN+U (U = 3 eV on Cu, 2.3 eV on Co and 1 eV on Cr)", "starting_structure": "a calculated one from the Open Quantum Materials Database"}, "ground_state": {"method": "r²SCAN+U", "program": "dft", "energy_above_hull_meV_per_atom": 57, "magnetic_order": "ferrimagnetic"}, "notes_on_the_results": {"notes": ["By Löwdin's projections, Cu's d orbitals hold 9.12 electrons, and dxy + dx²−y² − (dxz + dyz)/2 − dz² is −0.01, with z along the axis of Vzz. These counts move charge from anions to cations, so they compare only between sites with like neighbours, and to about 0.03 electron. A positive imbalance makes Vzz more positive, but uneven p orbitals, which aren't counted, often outweigh it.", "Where the asymmetry is near 1, Vzz's sign and axis say little.", "The remaining notes are on the crystal's structure and ground state.", "The electrons with a U may settle in several states, and this is the lowest that a search found in this cell."]}, "run_times": {"this_property": ["r²SCAN+U single point with electric field gradients (28 atoms, 150 k-points, spin-polarised): 93 s on 16 vCPUs (Intel Xeon).", "r²SCAN+U single point (28 atoms, 150 k-points, spin-polarised): 2.6 min on 16 vCPUs (Intel Xeon).", "Together these used 67 vCPU-minutes."]}}